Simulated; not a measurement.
{"formula": "VFe2Pt", "space_group": "P4/mmm", "property": "magnetocrystalline anisotropy and orbital moments", "method": {"name": "r²SCAN with spin–orbit coupling, in the projected form, by second variation, summed by tetrahedra, without the spins' canting", "program": "dft", "known_error": "On 20 ferromagnetic metals in our tests, given their measured structures and orders, it had the measured easy direction for 16 and the anisotropy constant within a factor of two for 10, but another order can reverse its sign. r²SCAN has no unique form for spins that can tilt. On 60 random magnets with small cells, in the DFT code but with smearing, older PAW data and coarser k-meshes, the spin–orbit part in its multicollinear form, which we trust less, differed from the projected form's by a median of 21%, and had the other sign for 6."}, "notes": ["In the calculated order, spins are opposed in all of the Fe–V pairs at 2.64 Å and in none of the Fe–Fe pairs at 2.66 Å. The real crystal's pattern can be another.", "The anisotropy field is 2K/M, the magnetic hardness is √(K/μ₀M²), and the bound on the energy product is for a coercivity as large as that field.", "With so heavy an element, second variation can be a third off a self-consistent result.", "The anisotropy is for 0 K, and includes the dipolar energy. We haven't tested the orbital moments against measurements.", "The remaining notes are on the crystal's structure and ground state.", "r²SCAN puts the magnetic metals Cr, Fe and Co too low in energy beside many of their compounds, so one that has been made can seem unstable, most of all where that element is among its competing phases.", "r²SCAN can give a metal moments that are too large, or that the real one lacks, and can choose the wrong order."], "values": {"anisotropy_constant_MJ_per_m3": 1.79, "anisotropy_energy_meV_per_magnetic_atom": 0.2, "easy_axis": "c", "direction_is_clear_of_the_k_point_error": true, "anisotropy_field_T": 7.1, "magnetic_hardness_parameter": 2.37, "bound_on_the_energy_product_kJ_per_m3": 80, "spin_magnetisation_T": 0.63, "orbital_moments_μB": {"spins along c": {"V": -0.02, "Fe": 0.054, "Pt": 0.04}, "spins along a": {"V": -0.014, "Fe": 0.059, "Pt": 0.037}}}, "structure": {"cell": {"a": 3.759, "c": 3.721}, "sites": [["V", "1a", 0, 0, 0], ["Fe", "2e", 0, 0.5, 0.5], ["Pt", "1c", 0.5, 0.5, 0]], "relaxed_in": "r²SCAN", "starting_structure": "a calculated one from the Open Quantum Materials Database"}, "ground_state": {"method": "r²SCAN", "program": "dft", "energy_above_hull_meV_per_atom": 36, "magnetic_order": "ferrimagnetic"}, "notes_on_the_results": {"notes": ["Spin–orbit coupling is added to the collinear state by second variation. In r²SCAN the spin moments within atomic spheres are V −2.03, Fe 2.69, Pt 0.07 μB. The magnetic atoms are taken to be those of V and Fe.", "The easy axis is c. Spins at right angles to it, along a, cost 0.195 meV per magnetic atom more, so K = 1.79 MJ/m³, to within about 0.26 from the k-points and how they are summed.", "In meV per magnetic atom, the energy along a less that along c is made of +0.264 from spin–orbit coupling in second variation with smearing, −0.017 from removing the smearing and −0.052 from the dipolar fields between the atoms (without a sample's shape). Half the change in each element's spin–orbit energy is V +0.032, Fe −0.035, Pt +0.194. That splits what two elements cause together equally between them, and would add up to the first part if second order were exact.", "Orbital moments are means over a site's atoms, projected on orthogonalised (Löwdin) atomic orbitals, in second variation, and positive where parallel to the atom's spin.", "The dipolar part is summed over the spin density of the run without spin–orbit coupling. It leaves out each atom's field on itself, taking an atom to be all the points that lie nearest to it. With touching spheres as the atoms, it would be −0.051 meV per magnetic atom, in place of −0.052.", "In its projected form, r²SCAN sees the spin density only along the direction that is being tested, so a tilt of the spins away from that direction has no exchange field. Symmetry lets the spins cant when they lie along some of these directions. The projected form leaves out the energy of that canting, which can exceed the whole anisotropy, and reverse its sign.", "The finest k-mesh has 18,522 points. The directions' energies are summed on it by tetrahedra, which have no smearing but converge more slowly with the k-mesh. The density, the spin and orbital moments and the elements' shares have a Gaussian smearing of 0.1 eV. The PAW data and the cutoff, of 627 eV, are the defaults of the DFT code."]}, "run_times": {"this_property": ["r²SCAN single point (4 atoms, 686 k-points, spin-polarised): 16 s on 4 vCPUs (Intel Xeon).", "NumPy and SciPy, dipolar sum over the spin density: 1 s on 4 vCPUs (Intel Xeon).", "r²SCAN single point with force-theorem magnetic anisotropy, continued from the converged state, 2 runs (4 atoms, 686 k-points, spin-polarised): 85 s (5,488-point k-mesh for the non-self-consistent bands) and 2.6 min (18,522-point k-mesh for the non-self-consistent bands) on 4 vCPUs (Intel Xeon).", "Together these used 17 vCPU-minutes."]}}